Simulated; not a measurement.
{"formula": "NH4NiPO4·H2O", "space_group": "Pmn2_1", "property": "effective masses", "method": {"name": "r²SCAN+U+rVV10 without spin–orbit coupling or phonons, as the bare bands' conductivity masses, averaged over each edge's carriers at 300 K", "program": "The DFT code and BoltzTraP2 26.3.1"}, "notes": ["The layers lie in the ac plane.", "A carrier's mass is the harmonic mean over directions.", "The distance to the next band is the least at one k-point, among the states within 0.1 eV of the edge.", "The moments are held in their order, which a real crystal may have lost at 300 K. Another order, even of nearly the same energy, can halve or double a heavy mass.", "Values are capped at 50 mₑ. A heavier mass is only rough, and the interpolation's noise can make it far too light.", "These masses can depend strongly on the U, and with the same U two codes differed by a quarter in one of our tests. Real carriers in such a crystal may hop as small polarons, which are left out.", "The remaining notes are on the crystal's structure and ground state.", "In our tests on oxides of divalent Mn or Ni, the gap in r²SCAN with a U was mostly too narrow, by up to 1.8 eV.", "r²SCAN+U+rVV10 can choose the wrong magnetic order, or give one to a crystal that really has none."], "caution": "Some of these results are doubtful; see the notes after them.", "values": {"electron_mass_mₑ": "over 50", "electron_masses_by_direction_mₑ": {"along c": 23, "along a": "over 50", "along b": "over 50"}, "electron_mass_within_layers_mₑ": 43, "electron_density_of_states_mass_mₑ": 21, "effective_density_of_conduction_states_at_300_K_per_cm3": 2.4e+21, "distance_to_the_next_conduction_band_of_its_spin_eV": 0.0, "hole_mass_mₑ": 16, "hole_masses_by_direction_mₑ": {"along c": 6.6, "along a": 27, "along b": "over 50"}, "hole_mass_within_layers_mₑ": 11, "hole_density_of_states_mass_mₑ": 15, "effective_density_of_valence_states_at_300_K_per_cm3": 1.4e+21, "distance_to_the_next_valence_band_of_its_spin_eV": 0.0}, "structure": {"cell": {"a": 5.536, "b": 8.746, "c": 4.696}, "sites": [["N", "2a", 0, 0.0282, 0], ["H", "2a", 0, 0.9563, 0.1771], ["H", "2a", 0, 0.9626, 0.8138], ["H", "4b", 0.1402, 0.3115, 0.5565], ["H", "4b", 0.1532, 0.0946, 0.0053], ["Ni", "2a", 0, 0.4803, 0.1411], ["P", "2a", 0, 0.6911, 0.5668], ["O", "2a", 0, 0.2971, 0.4328], ["O", "2a", 0, 0.6671, 0.8869], ["O", "2a", 0, 0.8637, 0.5033], ["O", "4b", 0.2218, 0.6139, 0.4192]], "relaxed_in": "r²SCAN+U+rVV10 (U = 2.4 eV on Ni)", "starting_structure": "a calculated one from the Materials Project"}, "ground_state": {"method": "r²SCAN+U+rVV10", "program": "dft", "energy_above_hull_meV_per_atom": 0, "magnetic_order": "antiferromagnetic"}, "notes_on_the_results": {"notes": ["Electrons: 22.7 mₑ along c, 420 along a and 2200 along b, with a harmonic mean of 64. Within the layers the mass runs from 22.7 mₑ along c to 420 along a, with a harmonic mean of 43.1, or 31.2 with the heavier counted as 50. Their density-of-states mass, with all bands and valleys, is 20.8 mₑ. At the edge's own wavevector, the next band of its spin lies 0.28 eV higher. Among the states within 0.1 eV of the edge, that vertical distance falls to zero.", "Holes: 6.63 mₑ along c, 26.7 along a and over 2000 along b, with a harmonic mean of 15.9. Within the layers the mass runs from 6.63 mₑ along c to 26.7 along a, with a harmonic mean of 10.6. Their density-of-states mass, with all bands and valleys, is 14.9 mₑ. At the edge's own wavevector, the next band of its spin lies 0.21 eV lower. Among the states within 0.1 eV of the edge, that vertical distance falls to zero.", "The magnetic cell is twice as large as the crystal's primitive cell. That folds the bands, so the next band can be the same one, brought from another wavevector."], "on_the_method": {"known_error": "We have no test on magnets or on bands as narrow as its electrons' and holes', whose masses depend strongly on the functional and the U, and whose real carriers often hop as small polarons."}}, "run_times": {"this_property": ["r²SCAN+U+rVV10 single point with band energies, 6 runs (56 atoms, 96 k-points, spin-polarised): from 39 s (bands at 1 k-point) to 5.9 min (bands at 320 k-points) on 16 vCPUs (AMD EPYC), summing to 19 min.", "BoltzTraP2, band interpolation and Boltzmann transport (56 atoms, 20 bands, 304 irreducible k-points): 12 s on 4 vCPUs (AMD EPYC).", "Together these used 5.2 vCPU-hours."]}}